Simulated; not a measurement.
{"formula": "CsTl3Br4", "space_group": "Cmmm", "property": "orbital make-up of the electronic states", "method": {"name": "r²SCAN+rVV10, with Löwdin's projections of the states", "program": "our DFT code", "known_error": "In our tests on 61 crystals, our DFT code and VASP agreed within 0.05 eV on a centre and 1 point on a share nine times in ten, but another choice of orbitals often changes a share by 10 to 60% of itself, and typically moves a centre by 0.1 eV, or by 0.3 for an early metal's d and 0.7 for a metal's p."}, "notes": ["Our DFT code projects the states on free atoms' orbitals, made orthogonal by Löwdin's method, and our own script averages over energy, so counts and shares are approximate.", "A shell's centre is the mean energy of the middle 80% of its filled states, over all its element's atoms, and its marks are the means around their 10% and 90% points. Its count includes its share of the bonds, so a formally empty shell has one too.", "Energies are from the valence-band top, and states are counted down to −17 eV. A shell may have gaps between its marks, so its centre is a mean and needn't be a level. Weight in a distant band can pull a mark far out, and the centre too.", "The shares of the highest filled and the lowest empty state are means over any states that are degenerate with them. Those within 0.3 eV can differ, since a flatter band nearby can outweigh that state.", "The rest of the states lies in shells that aren't named, such as most elements' outer s, or in no orbital, as between the atoms. Most metals' empty p shells aren't projected on, so their neighbours' counts and shares take in part of that weight.", "The empty d shell of Cs isn't projected on, so the other atoms' shares take in part of that weight.", "These states are calculated without spin–orbit coupling, which would split Br 4p, Cs 5p and Tl 6p.", "The remaining notes are on the crystal's structure and ground state.", "Without spin–orbit coupling, the gap in r²SCAN+rVV10 of a halide of Tl or Pb is typically about 10% too narrow.", "With spin–orbit coupling a gap in r²SCAN+rVV10 is usually too narrow, so it needn't be nearer the real one than the gap without."], "structure": {"cell": {"a": 9.566, "b": 13.51, "c": 4.775}, "sites": [["Cs", "2a", 0, 0, 0], ["Tl", "2b", 0.5, 0, 0], ["Tl", "4f", 0.25, 0.25, 0.5], ["Br", "4h", 0.2655, 0, 0.5], ["Br", "4i", 0, 0.2572, 0]], "relaxed_in": "r²SCAN+rVV10", "starting_structure": "a calculated one from the Alexandria database"}, "values": {"filled_shells": {"Cs 5p": {"electrons_per_atom": 6.0, "centre_eV": -7.23, "lower_mark_eV": -7.3, "upper_mark_eV": -6.9}, "Tl 6s": {"electrons_per_atom": 2.0, "centre_eV": -3.7, "lower_mark_eV": -4.7, "upper_mark_eV": -0.4}, "Tl 6p": {"electrons_per_atom": 0.8, "centre_eV": null, "lower_mark_eV": null, "upper_mark_eV": -1.4}, "Br 4p": {"electrons_per_atom": 5.5, "centre_eV": -1.61, "lower_mark_eV": -3.1, "upper_mark_eV": -0.6}}, "shares_within_0.3_eV_of_the_valence_band_top_percent": {"Br 4p": 67, "Tl 6s": 30, "Tl 6p": 1, "the rest": 2}, "shares_within_0.3_eV_of_the_conduction_band_bottom_percent": {"Tl 6p": 83, "Br 4p": 3, "Tl 6s": 1, "the rest": 13}, "shares_of_the_highest_filled_state_percent": {"Br 4p": 67, "Tl 6s": 32, "the rest": 1}, "shares_of_the_lowest_empty_state_percent": {"Tl 6p": 86, "Br 4p": 1, "the rest": 14}}, "ground_state": {"method": "r²SCAN+rVV10", "program": "our DFT code", "energy_above_hull_meV_per_atom": 49, "magnetic_order": "none"}, "notes_on_the_results": {"notes": ["Part of Tl 6p lies far down, among the s bands, which pull its lower mark down to −13.9 eV, and can pull its centre too, which comes out at −3.68 eV, so neither is given as a value.", "The highest energy at which Cs 5p holds most of the states is −7.10 eV, and the next band begins 2.10 eV above that."]}, "run_times": {"this_property": ["Our DFT code, r²SCAN+rVV10 single point with density of states (8 atoms, 96 k-points, 588-point k-mesh for the density of states): 25 s on 16 vCPUs (Intel Xeon)."]}}